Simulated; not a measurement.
{"formula": "Cu2GaSbS4", "space_group": "Pmn2_1", "property": "elastic stiffness", "method": {"name": "r²SCAN, from the stresses under small strains with the atoms relaxed, at 0 K", "program": "dft", "known_error": "In our tests of r²SCAN on semiconductors and insulators without moments, the bulk modulus was typically 6% from the measured one (167 crystals), and the shear modulus 4%, mostly too high (57)."}, "notes": ["The values leave out spin–orbit coupling.", "The remaining notes are on the crystal's structure and ground state.", "r²SCAN puts Cu's and Ag's filled d levels too high, so such a compound's gap is typically 0.6 to 1.1 eV too narrow, and can close."], "caution": "Some of these results are doubtful; see the notes after them.", "values": {"bulk_modulus_GPa": null, "shear_modulus_GPa": null, "young_modulus_GPa": null, "poisson_ratio": null, "elastically_stable": null, "elastic_constants_GPa": null, "density_g_per_cm3": 4.47}, "structure": {"cell": {"a": 7.801, "b": 6.525, "c": 6.525}, "sites": [["Cu", "4b", 0.2479, 0.1736, 0], ["Ga", "2a", 0, 0.3195, 0.4976], ["Sb", "2a", 0, 0.6622, 0.9985], ["S", "2a", 0, 0.2931, 0.8517], ["S", "2a", 0, 0.6584, 0.4285], ["S", "4b", 0.2253, 0.1476, 0.3503]], "relaxed_in": "r²SCAN", "starting_structure": "a calculated one from the Alexandria database"}, "ground_state": {"method": "r²SCAN", "program": "dft", "energy_above_hull_meV_per_atom": 113, "magnetic_order": "none"}, "notes_on_the_results": {"notes": ["A strain of about 1% moves atoms by up to 0.27 Å, too far for the stresses to be taken as linear in it, so there are no reliable elastic constants. The crystal is very soft along that motion, or unstable. Atoms of the site S3, counting that element's sites in the structure's order, move furthest, one of them roughly along [111], under the strain ε₃ = −1%, ε₆ = +1.5% (x along a and y in the plane of a and b).", "A linear fit to the stresses all the same gives, in GPa, C₁₁ = 81.8, C₁₂ = 57.1, C₁₃ = 63.6, C₂₂ = 89.9, C₂₃ = 55.0, C₃₃ = 46.3, C₄₄ = −1.4, C₅₅ = 1.8, C₆₆ = −19.5 (atoms relaxed under strains of about 1%, x along a and y in the plane of a and b). By those the crystal would be mechanically unstable, but such a fit can't show that it is. These numbers may be far off, and don't count as results."]}, "run_times": {"this_property": ["r²SCAN relaxation in a fixed cell for the elastic constants, 6 runs (16 atoms, 150 k-points): from 65 s (6 steps) to 3.0 min (9 steps) on 16 vCPUs (Intel Xeon), summing to 10 min."]}}